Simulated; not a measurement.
{"formula": "Ca2Fe2O5", "space_group": "Pnma", "property": "a structure, formation energy and energy above competing phases from up to four learned potentials", "method": {"name": "a look by learned potentials, starting from the crystal as relaxed in r²SCAN+U (U = 2.5 eV on Fe)", "program": "UPET 0.3.1; MACE 0.3.16; ASE 3.30", "run_in": "the learned potential PET-OMATPES", "as_run": ["Learned potentials relaxed the crystal again, with its symmetry kept, so the structure and all values here come from their relaxations and not from DFT's. They give no moments and no gap. This is PET-OMATPES's structure."], "in_general": "Up to four learned potentials, and not DFT, relax the crystal, its elements and its likeliest competing phases: PET-MAD 1.6 and PET-OMATPES, which learned r²SCAN, and PET-OMat and MACE-MPA-0, which learned PBE. The first that suits it gives the values. None has dispersion or tells magnetic orders apart. For nine in ten dense, nonmagnetic crystals, volume was within 1% of r²SCAN's, and energy above competing phases within 25 meV per atom. ASE relaxes each structure, and our own scripts compare their energies. A gas is taken as a solid, with a fixed correction to r²SCAN's gas in the potentials that learned that functional."}, "notes": ["potential | learned from | space group | volume (Å³ per atom) | formation energy (eV per atom) | height above the lowest mixture (meV per atom) | height above the formula's lowest other listed structure (meV per atom)", "PET-OMATPES learned plain r²SCAN, with no Hubbard U and no fitted references, so its energies aren't on the scale of a ground state in r²SCAN+U.", "Fixed settings of the potentials' relaxations of a crystal and its competing phases, unless a run says otherwise: BFGS moves the atoms and the cell together, in steps of up to 0.15 Å, until the forces are under 0.003 eV/Å or ten energies in a row lie within 0.04 meV per atom. It stops after 300 steps, or fewer in a cell of over 20 atoms, and has then settled only if its energy moved by under 2 meV per atom in the last fifth of those steps."], "caution": "Some of these results are doubtful; see the notes after them.", "structure": {"cell": {"a": 5.449, "b": 14.689, "c": 5.593}, "sites": [["Ca", "8d", 0.0283, 0.1084, 0.4786], ["Fe", "4a", 0, 0, 0], ["Fe", "4c", 0.054, 0.25, 0.9362], ["O", "4c", 0.4002, 0.25, 0.8723], ["O", "8d", 0.0299, 0.6406, 0.9229], ["O", "8d", 0.2284, 0.5179, 0.2715]], "relaxed_in": "r²SCAN+U (U = 2.5 eV on Fe)", "starting_structure": "a measured one from the Crystallography Open Database"}, "values": {"volume_in_a_learned_potential_at_its_own_relaxed_structure_in_Å³_per_atom": 12.37, "formation_energy_in_a_learned_potential_at_its_own_relaxed_structures_in_eV_per_atom": -2.346, "energy_above_competing_phases_in_a_learned_potential_at_its_own_relaxed_structures_in_meV_per_atom": -18}, "notes_on_the_results": {"notes": ["Learned potentials relaxed the crystal again, with its symmetry kept, so the structure and all values here come from their relaxations and not from DFT's. They give no moments and no gap. This is PET-OMATPES's structure.", "Relaxed Ca₂Fe₂O₅: space group Pnma, 36 atoms in the primitive cell, 12.37 Å³ per atom, 4.06 g/cm³", "{\"group\": \"Pnma\", \"cell\": {\"a\": 5.359, \"b\": 14.903, \"c\": 5.576}, \"sites\": [[\"Ca\", \"8d\", 0.017, 0.1078, 0.475], [\"Fe\", \"4a\", 0, 0, 0], [\"Fe\", \"4c\", 0.0519, 0.25, 0.9332], [\"O\", \"4c\", 0.4104, 0.25, 0.8835], [\"O\", \"8d\", 0.026, 0.6407, 0.9304], [\"O\", \"8d\", 0.2408, 0.5142, 0.2593]]}", "Neighbours: Ca has 8 O at 2.32 to 2.96 Å [1 more O at 3.36 Å]. Fe1 has 6 O (2 at 1.94, 2 at 1.95 and 2 at 2.14 Å) [FeO₆ octahedron, angles 86 to 94°]. Fe2 has 4 O (2 at 1.85, 1 at 1.92 and 1 at 1.94 Å) [FeO₄ tetrahedron, angles 105 to 124°]. O1 has 2 Fe at 1.92 and 1.94 Å (121° apart) and 2 Ca at 2.33 Å. O2 has 2 Fe at 1.85 and 2.14 Å and 3 Ca (1 at 2.32, 1 at 2.51 and 1 at 2.96 Å). O3 has 2 Fe at 1.94 and 1.95 Å (167° apart) and 4 Ca at 2.46 to 2.68 Å. The shortest Ca–Fe distance is 3.05 Å, Ca–Ca 3.23 Å and Fe–Fe 3.37 Å.", "PET-OMATPES | r²SCAN | Pnma | 12.37 | −2.346 | −18 | 0", "PET-OMat | PBE | Pnma | 12.91 | not given | not given | −3", "MACE-MPA-0 | PBE | Pnma | 13.02 | not given | not given | −3", "Each potential's energies are on its own scale. It relaxed the elements too, and the listed phases that were likeliest to compete: 8 compounds of other formulas and 2 other structures of this formula. In PET-OMATPES the energy above these competing phases is −18 meV per atom, which is the height above the mixture. The crystal lies within 5 meV per atom of the lowest other listed structure in that potential, which counts as a tie.", "PET-MAD is left out, since it learned from calculations without spin. PET-OMat and MACE-MPA-0 learned the oxides and fluorides of Fe with a Hubbard U and the metal without, so those energies can't be compared. Given the above, the following numbers count as no result, and can be far off. PET-MAD gave a volume of 11.34 Å³ per atom, a formation energy of −2.259 eV per atom, a height of 114 meV per atom above the lowest mixture and a height of 0 meV per atom above the formula's lowest other listed structure. PET-OMat gave a formation energy of −1.532 eV per atom and a height of 4 meV per atom above the lowest mixture. MACE-MPA-0 gave a formation energy of −1.478 eV per atom and a height of −3 meV per atom above the lowest mixture.", "In each potential, the lowest mixture is 78% CaFe₂O₄ (from the Materials Project, space group Pnma) and 22% CaO (from the Materials Project, space group Fm-3m), by atoms. In each potential, the formula's lowest other listed structure is Ca₂Fe₂O₅ (from the Materials Project, space group Ima2).", "Relaxing the crystal took 24 steps in PET-OMATPES (from PET-OMat's result), 21 steps in PET-OMat and 19 steps in MACE-MPA-0."]}, "run_times": {"this_calculation": ["The learned potentials MACE-MPA-0, PET-MAD, PET-OMat and PET-OMATPES, relaxation in each, 16 runs: from 18 s (2 atoms) to 50 s (36 atoms) on 4 vCPUs, summing to 8.5 min."]}}